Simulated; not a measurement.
{"conductor": "NbSi2 (C40)", "space_group": "P6_222 (180)", "shape": "a free-standing wire along [2-1-10]", "atoms_in_the_bare_cut's_repeat": "Nb12Si24", "nominal_diameter_nm_at_r²SCAN's_lattice": 1.18, "series": ["The wires of NbSi2 (C40) along [2-1-10]", "Conductors' bare wires of about 1.25 nm in diameter"], "about": "The ballistic conductance counts the channels that are open along the current, with the atoms at rest. It's the most that this perfect periodic structure could pass, with ideal contacts, and isn't a resistivity: a real line conducts far less once it's longer than a mean free path, and roughness can scatter its surface's states most.", "method": "Plane-wave PAW DFT in VASP, in r²SCAN, PBEsol, RPBE and PBEsol+SOC, at 450 eV, with the datasets Si and Nb_pv, about 11 Å of vacuum and no dipole correction. The structure is r²SCAN's, and in PBEsol and RPBE it's scaled evenly to that method's own bulk volume, without being relaxed again. PBEsol+SOC adds spin–orbit coupling to PBEsol's converged potential from a run with no spin, without further self-consistency. The self-consistent run, which gives the work function, has a Gaussian smearing of 0.06 eV, and k-points that span 60 Å or more. In its fixed potential we took the bands and their slopes at 42 k-points in r²SCAN, on a mesh that is 3 times as fine near the Fermi level. Our own script then continued each level linearly across its cell of that mesh, found the chemical potential at 300 K, and averaged the number of open channels over the electrons' energies. The bulk's values are calculated likewise, along the same direction. The nominal diameter and cross-section are those of a cylinder that holds the conductor's atoms at the bulk's mean volume for an atom. The excess energy is at 0 K, over as much of the bulk crystal as its atoms make. 1 fΩ m² is 10⁻¹⁵ Ω m², and one quantum is 77.5 µS.", "structure_found_by": "Of the round cuts of about this diameter through the crystal, we took the one that breaks the fewest bonds for its girth and keeps near the formula, by a count of bonds and not by DFT. It keeps r²SCAN's bulk lattice along its axis, in the shortest repeat. PBEsol relaxed all its atoms, both as cut and from a shaken start with no symmetry. The shaken one ended no lower, to within 10 meV, so r²SCAN then relaxed the other. Longer repeats and other packings weren't searched, so it needn't be the lowest form, and a real wire might reconstruct or break up. r²SCAN's relaxation has 0.1 eV of smearing, and k-points that span 80 Å or more. With those it also tried a start with parallel moments and one with mixed signs. The cell is 0.024 eV lower with moments, so it was relaxed again with them, and the other methods start from those. Each method's final run also started from larger moments, whose state is taken, with no further relaxation, if it's over 3 meV lower. Another magnetic order may be lower still.", "tests": "Our sums gave free electrons' exact conductance within 1% in one, two and three dimensions, but they can miscount at a node or a small gap, usually upwards, unless the mesh there is very fine. Several metals' bulk conductances are within about 1% of those that a second code, our DFT code, gave by another method, and CoSi's and CuAl2's within 3%. A finer mesh moved most tested bulks' by at most about 1%. In six wires, of Cu, Ru, Mo, NiAl, CoSi and NbAs, a cutoff of 600 eV, 5 Å more vacuum or denser k-points in the self-consistent run moved r²SCAN's conductance by at most 1.3%, its excess energy by 0.2% and its work function by 0.09 eV (2%). Two other settings matter more. ", "lab_check": "The conductance hasn't been checked against measurements. The work functions missed our check, on 24 clean faces of ten elements, in films of 1.5 nm or more, against Derry, Kern and Worth's recommended values (as arXiv:1902.07811 quotes them). On average r²SCAN's were 0.28 eV (5.9%) off, PBEsol's 0.20 eV (4.2%) and RPBE's 0.41 eV (8.7%), mostly too low, where our mark was 5%. Their changes between faces were 38 to 43% off, against a mark of 35%, though about 89% had the right sign.", "doubts": ["Some of these results are doubtful; see the notes after them."], "results": {"r²SCAN": {"ballistic_conductance_along": {"[2-1-10]": {"in_quanta_of_2e2_over_h": 2.27, "per_area_of_the_cross_section_per_fOhm_m2": 0.16, "the_bulk's_per_fOhm_m2": 0.358, "over_the_bulk's": 0.447, "quanta_with_the_chemical_potential_shifted_by_eV": {"-0.2": 1.99, "-0.1": 1.9, "+0.1": 2.72, "+0.2": 2.1}, "percent_in_the_up_spin": 59, "conductivity_over_the_bulk's_if_all_states_had_one_lifetime": 0.207}}, "density_of_states_at_the_chemical_potential_per_eV_and_atom_of_the_conductor": 0.382, "the_bulk's_density_of_states": 0.327, "work_function_eV": 4.2, "excess_energy_eV_per_atom": 0.714, "excess_energy_per_nominal_surface_J_m2": 2.31, "moments_in_the_atoms'_spheres_muB": {"least": -0.07, "most": 0.23, "sum": 0.18}}, "PBEsol": {"lengths_scaled_by": 0.9958, "ballistic_conductance_along": {"[2-1-10]": {"in_quanta_of_2e2_over_h": 2.07, "per_area_of_the_cross_section_per_fOhm_m2": 0.147, "the_bulk's_per_fOhm_m2": 0.36, "over_the_bulk's": 0.409, "quanta_with_the_chemical_potential_shifted_by_eV": {"-0.2": 2.49, "-0.1": 1.89, "+0.1": 2.32, "+0.2": 2.23}, "percent_in_the_up_spin": 55, "conductivity_over_the_bulk's_if_all_states_had_one_lifetime": 0.166}}, "density_of_states_at_the_chemical_potential_per_eV_and_atom_of_the_conductor": 0.404, "the_bulk's_density_of_states": 0.353, "work_function_eV": 4.2, "excess_energy_eV_per_atom": 0.776, "excess_energy_per_nominal_surface_J_m2": 2.53, "moments_in_the_atoms'_spheres_muB": {"least": -0.02, "most": 0.08, "sum": 0.11}}, "RPBE": {"lengths_scaled_by": 1.0076, "ballistic_conductance_along": {"[2-1-10]": {"in_quanta_of_2e2_over_h": 2.21, "per_area_of_the_cross_section_per_fOhm_m2": 0.154, "the_bulk's_per_fOhm_m2": 0.354, "over_the_bulk's": 0.435, "quanta_with_the_chemical_potential_shifted_by_eV": {"-0.2": 2.46, "-0.1": 2.02, "+0.1": 2.63, "+0.2": 2.2}, "percent_in_the_up_spin": 57, "conductivity_over_the_bulk's_if_all_states_had_one_lifetime": 0.183}}, "density_of_states_at_the_chemical_potential_per_eV_and_atom_of_the_conductor": 0.424, "the_bulk's_density_of_states": 0.365, "work_function_eV": 4.06, "excess_energy_eV_per_atom": 0.642, "excess_energy_per_nominal_surface_J_m2": 2.04, "moments_in_the_atoms'_spheres_muB": {"least": -0.04, "most": 0.14, "sum": 0.16}}, "PBEsol+SOC": {"lengths_scaled_by": 0.9958, "ballistic_conductance_along": {"[2-1-10]": {"in_quanta_of_2e2_over_h": 2.01, "per_area_of_the_cross_section_per_fOhm_m2": 0.143, "the_bulk's_per_fOhm_m2": 0.36, "over_the_bulk's": 0.398, "quanta_with_the_chemical_potential_shifted_by_eV": {"-0.2": 2.45, "-0.1": 1.78, "+0.1": 2.3, "+0.2": 2.2}, "conductivity_over_the_bulk's_if_all_states_had_one_lifetime": 0.162}}, "density_of_states_at_the_chemical_potential_per_eV_and_atom_of_the_conductor": 0.391, "the_bulk's_density_of_states": 0.354}}, "agreement_on_the_conductance_per_area": {"[2-1-10]": {"range_across_methods_as_percent_of_their_mean": 11, "it_is": "below the bulk's in every method"}}, "inside_the_wire": {"about": "In r²SCAN. The shares of the conductance along [2-1-10] weigh each state by its projections on the atoms' spheres, which favour d orbitals.", "a_bond_joins_atoms_of_the_ideal_cut_within_A": 3.14, "percent_of_the_bulk's_bonds_lost": 21, "mean_change_in_a_bond's_length_percent": -1.0, "widest_distance_across_between_nuclei_A": 11.7, "percent_of_atoms_that_lost_a_bond": 69, "percent_of_the_conductance_on_those": 81}, "structure_in_r²SCAN": {"repeat_A": [[4.8062, 0.0, 0.0]], "currents'_directions": {"[2-1-10]": [1.0, 0.0, 0.0]}, "atoms_A": [["Nb", 3.625, 6.393, 10.129], ["Si", 1.138, 4.959, 10.147], ["Nb", 1.196, 6.378, 7.984], ["Si", 3.627, 4.943, 7.889], ["Si", 3.649, 3.724, 10.13], ["Si", 1.306, 7.836, 10.122], ["Si", 1.096, 3.751, 7.959], ["Si", 3.539, 7.762, 7.965], ["Si", -0.023, 5.637, 12.289], ["Nb", 2.329, 4.293, 12.332], ["Si", 2.449, 7.242, 12.306], ["Si", 3.597, 9.197, 10.106], ["Nb", 1.187, 2.241, 10.121], ["Si", 1.373, 9.137, 7.874], ["Nb", 3.579, 2.247, 7.98], ["Si", -0.102, 5.789, 5.731], ["Si", -0.142, 2.887, 12.329], ["Nb", 0.055, 8.463, 12.322], ["Nb", 2.233, 4.403, 5.777], ["Si", 2.5, 7.029, 5.754], ["Si", -0.115, 3.102, 5.762], ["Nb", 0.03, 8.431, 5.885], ["Nb", 1.23, 10.444, 9.992], ["Si", 3.628, 1.228, 10.38], ["Si", 2.403, 9.81, 12.199], ["Nb", 1.297, 6.333, 14.357], ["Si", 3.732, 5.167, 14.5], ["Si", 2.254, 1.531, 12.414], ["Nb", 3.697, 10.317, 7.822], ["Si", 1.184, 1.368, 7.412], ["Si", 0.755, 3.54, 14.578], ["Si", 3.741, 7.526, 14.539], ["Si", 2.421, 9.446, 5.577], ["Si", 2.602, 1.731, 5.388], ["Si", 1.883, 9.115, 14.479], ["Nb", 3.141, 2.698, 14.447]], "their_moments_muB": [0.01, 0.0, -0.01, 0.0, 0.0, 0.0, 0.0, 0.0, 0.0, 0.0, 0.0, 0.0, -0.01, 0.0, 0.0, 0.0, 0.0, -0.01, 0.01, 0.0, 0.0, -0.01, 0.25, 0.0, 0.0, -0.03, 0.0, 0.0, 0.18, 0.0, 0.0, 0.0, 0.0, 0.0, 0.0, -0.02]}, "notes_on_the_results": {"doubts": ["An atom moved by 0.7 Å from the ideal cut, so this has partly rebuilt itself, and may no longer have the named faces or the crystal's packing.", "It has moments in r²SCAN, unlike the bulk in these runs. r²SCAN tends to overestimate a metal's moments, so they may be too large or spurious.", "The methods differ by over half on the largest moment, which is part of their spread.", "Its moments gain only 24 meV, on few k-points, and weren't checked on denser ones, which removed some such gains in other wires.", "PBEsol's state has some spin, which PBEsol+SOC leaves out, so their difference needn't have the size, or even the sign, of spin–orbit coupling's own effect."]}, "run_times": ["r²SCAN relaxation of a bulk crystal, in VASP, 2 runs (9 atoms): 94 to 308 s each on 16 vCPUs (AMD EPYC).", "r²SCAN bands of a bulk crystal, in VASP (9 atoms): 323 s on 32 vCPUs (AMD EPYC).", "PBEsol relaxation of a bulk crystal, in VASP, 2 runs (9 atoms): 70 to 167 s each on 16 vCPUs (AMD EPYC).", "PBEsol bands of a bulk crystal, in VASP (9 atoms): 148 s on 32 vCPUs (AMD EPYC).", "RPBE relaxation of a bulk crystal, in VASP, 2 runs (9 atoms): 39 to 211 s each on 16 vCPUs (AMD EPYC).", "RPBE bands of a bulk crystal, in VASP (9 atoms): 191 s on 32 vCPUs (Intel Xeon).", "PBEsol bands with spin–orbit coupling of a bulk crystal, in VASP (9 atoms): 907 s on 32 vCPUs (AMD EPYC).", "PBEsol relaxation of a wire, in VASP, 2 runs (36 atoms): 202 to 2,686 s each on 32 vCPUs (AMD EPYC).", "PBEsol relaxation of a wire, in VASP, which ended unfinished (36 atoms): 3,094 s on 32 vCPUs (AMD EPYC).", "r²SCAN relaxation of a wire, in VASP, 2 runs (36 atoms): 1,983 to 4,082 s each on 32 vCPUs (AMD EPYC).", "r²SCAN single point of a wire, in VASP, 3 runs (36 atoms): 1,527 to 2,236 s each on 32 vCPUs (AMD EPYC, Intel Xeon).", "r²SCAN relaxation of a wire, in VASP, which ended unfinished (36 atoms): 3,870 s on 32 vCPUs (AMD EPYC).", "r²SCAN bands of a wire, in VASP (36 atoms): 11,328 s on 32 vCPUs (Intel Xeon).", "r²SCAN single point of a bulk crystal, in VASP (9 atoms): 453 s on 16 vCPUs (AMD EPYC).", "PBEsol bands of a wire, in VASP (36 atoms): 5,129 s on 32 vCPUs (Intel Xeon).", "PBEsol single point of a wire, in VASP (36 atoms): 676 s on 32 vCPUs (AMD EPYC).", "PBEsol single point of a bulk crystal, in VASP (9 atoms): 187 s on 16 vCPUs (AMD EPYC).", "RPBE bands of a wire, in VASP (36 atoms): 3,326 s on 32 vCPUs (AMD EPYC).", "RPBE single point of a wire, in VASP (36 atoms): 867 s on 32 vCPUs (AMD EPYC).", "RPBE single point of a bulk crystal, in VASP (9 atoms): 201 s on 16 vCPUs (AMD EPYC).", "PBEsol bands with spin–orbit coupling of a wire, in VASP (36 atoms): 8,440 s on 32 vCPUs (Intel Xeon)."]}